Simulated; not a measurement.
{"formula": "Cu2ZnGe0.375Sn0.625S4", "space_group": "I-42m", "property": "random alloy", "of": {"alloy": "Cu2ZnGe1-xSnxS4", "x": 0.625}, "method": {"name": "r²SCAN on a special quasirandom cell of 128 atoms, at 0 K and without the entropy of mixing; the gap is HSE06's without spin–orbit coupling, self-consistent on one k-point, plus what a dense mesh adds in the end members, and with degenerate band edges averaged", "program": "The DFT code, and icet 4.0 for the arrangement", "known_error": "In our tests on 80 compounds of Cu or Ag, HSE06 missed the measured gap by 0.35 eV on average, and was usually too narrow; in 15 alloys, mostly of tetrahedral semiconductors, its bowing was 0.2 eV off on average."}, "notes": ["In our tests two codes' mixing energies differed by up to 1.3 meV per atom, which here would be 0.04 eV in the interaction parameter.", "The distances are means over each shared site's 4 nearest atoms.", "The formation energy is relative to fcc Cu, hcp Zn, diamond Ge, grey Sn and orthorhombic S₈.", "Coordinates of k are in the reciprocal axes of the conventional cell."], "structure": {"cell": {"a": 5.356, "c": 10.777}, "sites": [["Cu", "4d", 0, 0.5, 0.25], ["Zn", "2a", 0, 0, 0], [{"Ge": 0.375, "Sn": 0.625}, "2b", 0, 0, 0.5], ["S", "8i", 0.2519, 0.2519, 0.3694]], "relaxed_in": "r²SCAN", "starting_structure": "one between the relaxed Cu2ZnGeS4 and Cu2ZnSnS4, both begun in the structure of Cu2ZnGeS4, which is a calculated one from the Materials Project"}, "values": {"band_gap_eV": 1.32, "band_gap_with_spin_orbit_eV": null, "gap_type": "direct", "valence_top_at": "Γ", "conduction_bottom_at": "Γ", "gaps_to_the_conduction_edge_at_other_points_eV": {"zone-boundary point k = (0.5, 0.5, 0)": 1.66}, "bowing_at_this_x_eV": 0.1, "end_members_gaps_in_this_structure_eV": {"Cu2ZnGeS4": 1.64, "Cu2ZnSnS4": 1.16}, "mixing_energy_meV_per_atom": 2.8, "interaction_parameter_eV_per_shared_site": 0.095, "formation_energy_eV_per_atom": -0.565, "density_g_per_cm3": 4.53, "volume_Å3_per_atom": 19.32, "volume_above_vegards_law_percent": 0.0, "mean_nearest_neighbour_distances_Å": {"Ge–S": 2.27, "Sn–S": 2.43}}, "ground_state": {"method": "r²SCAN", "program": "dft", "energy_above_hull_meV_per_atom": 9}, "notes_on_the_results": {"notes": ["The gap with spin–orbit coupling has no value, since an end member's gap in r²SCAN is too narrow for the coupling's change to be told. Taken as it stands, the coupling's change of −0.02 eV would give 1.30 eV.", "Among measured and predicted phases the hull is of Cu3GeS4 (I-42m), Cu3SnS4 (I-42m), ZnS (F-43m) and SnS (Pnma), and lies 6 meV per atom below the end members in this structure, from which the mixing energy is taken.", "The structure is the supercell's average, in Cu2ZnGeS4's symmetry, and the atoms lie up to 0.11 Å from its sites. A learned potential took the relaxation's first steps, and DFT finished it."]}, "run_times": {"this_property": ["r²SCAN single point, 10 runs (8 atoms): from 7 s (245 k-points) to 20 s (75 k-points, spin-polarised) on 4 vCPUs, summing to 1.9 min.", "r²SCAN relaxation, 2 runs (8 atoms, 147 k-points, 4 steps): 9 to 15 s each on 4 vCPUs.", "r²SCAN relaxation (128 atoms, 2×2×2 k-mesh, 4 steps): 2.7 min on 16 vCPUs (AMD EPYC).", "r²SCAN single point with band energies, 7 runs (8 atoms): from 4 s (147 k-points, bands at 3 k-points) to 20 s (147 k-points, bands at 90 k-points) on 4 vCPUs, summing to 77 s.", "r²SCAN single point with band energies (128 atoms, 1 k-point, bands at 2 k-points): 42 s on 16 vCPUs (AMD EPYC).", "The learned potential PET-MAD, first guess at the structure, which DFT may not use (8 atoms): 11 s on 4 vCPUs (Intel Xeon).", "The learned potential PET-MAD, relaxations of the shaken end members, with the choice of their supercell (128 atoms): 43 s on 4 vCPUs (Intel Xeon).", "HSE06 single point with band energies, 4 runs (8 atoms, bands at 2 k-points): from 21 s (16 k-points) to 39 s (5×5×5 k-mesh) on 16 vCPUs (AMD EPYC), summing to 2.0 min.", "icet and the learned potential PET-MAD, search for a special quasirandom structure, and its relaxation to start DFT from (128 atoms): 27 s on 4 vCPUs (Intel Xeon).", "r²SCAN+SOC single point with band energies, 2 runs (8 atoms, 16 k-points, bands at 2 k-points): 19 to 20 s each on 4 vCPUs (AMD EPYC).", "HSE06 single point with unfolded bands (128 atoms, 1 k-point, bands at 2 k-points): 42 min on 32 vCPUs (AMD EPYC).", "Together these used 24 vCPU-hours.", "Its runs, timed or not, include those on its pure end members."]}}